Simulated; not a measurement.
{"formula": "Ba3Zr2S7", "space_group": "P4_2/mnm", "property": "relaxed structure and ground state", "method": {"name": "PBE+D3", "program": "dft", "in_general": "The crystal is relaxed with density functional theory in a plane-wave PAW code, using PBE+D3, with spin. That is PBE, a GGA functional, with the D3(BJ) correction for dispersion forces. DFT starts from a learned potential's guess (PET-MAD or PET-OMat) where that lies near the starting structure, and from the starting structure too where the guess goes far. A few collinear magnetic orders are tried wherever a moment survives, and the relaxation keeps the starting symmetry unless such an order lowers it. All this is at 0 K, for perfectly ordered crystals, without zero-point energy, spin–orbit coupling or a Hubbard U."}, "values": {"volume_Å3_per_atom": 26.22, "density_g_per_cm3": 4.32, "formation_energy_eV_per_atom": -1.982, "band_gap_eV": 0.81, "least_direct_gap_eV": 0.93, "magnetic_order": "none"}, "structure": {"cell": {"a": 7.074, "c": 25.147}, "sites": [["Ba", "4f", 0.2454, 0.2454, 0], ["Ba", "8j", 0.2643, 0.2643, 0.1811], ["Zr", "8j", 0.2507, 0.2507, 0.4001], ["S", "4e", 0, 0, 0.113], ["S", "4e", 0, 0, 0.4192], ["S", "4g", 0.2037, 0.7963, 0], ["S", "8h", 0, 0.5, 0.0953], ["S", "8j", 0.2132, 0.2132, 0.3013]], "relaxed_in": "PBE+D3", "starting_structure": "a measured one from the Crystallography Open Database", "before_relaxation": {"space_group": "P4_2/mnm", "cell": {"a": 7.057, "c": 25.371}, "sites": [["Ba", "4f", 0.2462, 0.2462, 0], ["Ba", "8j", 0.2605, 0.2605, 0.1815], ["Zr", "8j", 0.2503, 0.2503, 0.4002], ["S", "4e", 0, 0, 0.1089], ["S", "4e", 0, 0, 0.4159], ["S", "4g", 0.2141, 0.7859, 0], ["S", "8h", 0, 0.5, 0.0955], ["S", "8j", 0.2218, 0.2218, 0.302]]}}, "measured": ["Measured at 153 K: a = 7.057 Å and c = 25.371 Å (Hung et al., Acta Crystallographica C, 1997; COD 2006288). The relaxed volume is 0.4% smaller. In the measured cell, the relaxed fractional coordinates put every atom within 0.11 Å of its measured place."], "notes_on_the_results": {"notes": ["Relaxed Ba₃Zr₂S₇: space group P4_2/mnm, 48 atoms in the primitive cell, 26.22 Å³ per atom, 4.32 g/cm³", "Neighbours: Ba1 has 12 S at 3.19 to 3.91 Å [distorted BaS₁₂ cuboctahedron]. Ba2 has 9 S (7 at 3.07 to 3.45 and 2 at 3.93 Å). Zr has 6 S at 2.50 to 2.55 Å [ZrS₆ octahedron]. S1 and S3 have 2 Zr at 2.52 to 2.55 Å (159 to 165° apart) and 4 Ba (2 at 3.15 to 3.19 and 2 at 3.76 to 3.91 Å). S2 and S4 have 2 Zr at 2.50 to 2.55 Å (158 to 175° apart) and 4 Ba at 3.26 to 3.46 Å. S5 has 1 Zr at 2.51 Å and 5 Ba (1 at 3.07, 2 at 3.21 and 2 at 3.93 Å).", "Formation energy: −1.982 eV per atom, from bcc Ba (space group Im-3m), hcp Zr (space group P6_3/mmc) and orthorhombic S₈ (space group Fddd).", "Magnetism: no moments survive from a start with parallel spins.", "Band gap (PBE+D3): 0.81 eV, indirect, from M to Γ. The least direct gap is 0.93 eV, at Γ."]}, "run_times": {"this_calculation": ["The learned potential PET-MAD, first guess at the structure, which DFT may not use (48 atoms): 22 s on 4 vCPUs (AMD EPYC).", "PBE+D3 single point, 3 runs (48 atoms): from 12 s (32 k-points) to 42 s (16 k-points, spin-polarised) on 16 vCPUs, summing to 90 s.", "PBE+D3 relaxation (48 atoms, 16 k-points, 6 steps): 34 s on 16 vCPUs (Intel Xeon).", "PBE+D3 single point with band energies, 2 runs (48 atoms, 18 k-points): 17 s (bands at 6 k-points) and 35 s (bands at 24 k-points) on 16 vCPUs (Intel Xeon).", "s-dftd3, D3 dispersion energies at several volumes (48 atoms): 1 s on 4 vCPUs (AMD EPYC).", "Together these used 48 vCPU-minutes."]}}